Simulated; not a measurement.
{"material": "amorphous Dy₀.₈Hf₀.₂O₁.₆ on 4H-SiC", "family": "amorphous insulators on GaN and silicon carbide", "design": {"channel": "4H-SiC", "host": "Dy", "guest": "Hf", "share": 0.2, "nitrogen": 0}, "what": "one cell of amorphous Dy₀.₈Hf₀.₂O₁.₆", "formula": "Dy32Hf8O64", "method": "Quenched from the melt with the learned potential PET-MAD, which also gave the vibrations, and relaxed with its cell in r²SCAN (our DFT code). The gap with vibrations is from one snapshot, so its difference from the gap at rest is noisy. A gap is at Γ. It passes over one filled level for every 20 anions, and up to as many empty ones that are spread over fewer than ten atoms. The optical permittivity is from r²SCAN in VASP.", "check_against_measurements": {"summary": "Barriers for holes were compared with 18 photoemission values from three groups, mostly of simple oxides on GaN. A change of insulator within one group's values was 0.63 eV off, against 1.03 eV for predicting no change, but among the metal oxides alone it was hardly better than predicting no change. Barriers for electrons failed the same check (1.6 eV off, no better than no change), and oxynitrides, the interface's own dipole and the other properties are unchecked.", "properties": {"barrier for holes": {"bar": "missed, with an error in a change of 0.63 eV, where 0.5 was allowed and predicting no change gives 1.03", "least_change_taken_as_resolved": "0.65 eV"}}, "failed": {"barrier for electrons": "an error in a change of 1.63 eV, against a bar of 0.50 and 1.60 for predicting no change"}}, "known_limit": "Against 12 measured cases on GaN and SiC, ten of this method's conduction edges were within about 0.8 eV, as often high as low. MgO's was about 3 eV too low, and that of an oxide of Al and Ti 1.5 eV too high. So a change in the barrier for electrons between insulators was no better than predicting none. Where our DFT code holds a lanthanide's 4f shell in the core, it uses pslibrary's PAW files with an added f projector. That projector was set by agreement with VASP, so a repeat in VASP isn't wholly independent.", "caveats": ["The learned potential treated Dy as Y. DFT has Dy with its 4f shell in the core, so the edges leave out any 4f levels.", "By our own rule, a cell is partly crystallised if its cations' strongest Bragg peak is over half a perfect crystal's. Glassy ones have 0.15 to 0.4 of it, and some lie between.", "The hybrid's gaps of these glasses can miss those of real films by about 2 eV either way. Silica's is 9.9 eV against a measured 8.9 (Afanas'ev and Stesmans, 2000), and MgO's barriers on GaN are 2.3 eV for holes and 0.1 for electrons, against a measured 1.2 and 2.8 (Supardan and colleagues, 2019)."], "quench_ps": 13.8, "partly_crystallised": false, "density_g_cm3": 8.551, "optical_permittivity_zz": 3.902, "gap_ev": {"r2scan": 4.257, "hse06": 5.256, "dielectric_dependent_pbe0": 6.05, "dielectric_dependent_pbe0_with_vibrations": 5.854}, "cations": {"Dy": {"anions_around": 6.531, "median_bond_angstrom": 2.308}, "Hf": {"anions_around": 5.75, "median_bond_angstrom": 2.083}}, "largest_force_left_ev_angstrom": 0.026, "structure_from_learned_potential": {"lattice_angstrom": [[11.485, 0.0, 0.0], [0.0, 11.485, 0.0], [0.0, 0.0, 11.485]], "sites_fractional": [["Dy", 0.4061, 0.0296, 0.3388], ["O", 0.5387, 0.4705, 0.851], ["O", 0.1364, 0.4941, 0.6784], ["Dy", 0.1586, 0.0742, 0.8071], ["Hf", 0.9119, 0.9916, 0.5794], ["O", 0.7118, 0.3965, 0.0495], ["O", 0.3503, 0.7885, 0.8843], ["Hf", 0.2117, 0.8444, 0.9682], ["O", 0.5896, 0.7587, 0.8292], ["O", 0.5858, 0.9762, 0.4134], ["O", 0.2858, 0.5693, 0.8595], ["Hf", 0.6235, 0.123, 0.511], ["O", 0.2647, 0.7978, 0.1392], ["O", 0.1295, 0.8706, 0.8115], ["Dy", 0.6834, 0.2892, 0.2077], ["Dy", 0.1636, 0.965, 0.2068], ["Hf", 0.2172, 0.7005, 0.2951], ["O", 0.5904, 0.7132, 0.3465], ["Dy", 0.675, 0.8522, 0.0119], ["Dy", 0.6988, 0.5491, 0.382], ["O", 0.5036, 0.2628, 0.1198], ["Dy", 0.4701, 0.6313, 0.9242], ["Dy", 0.1634, 0.4754, 0.4868], ["O", 0.563, 0.9819, 0.9235], ["O", 0.5812, 0.5293, 0.54], ["O", 0.8218, 0.98, 0.9184], ["O", 0.1105, 0.6903, 0.9638], ["Dy", 0.858, 0.2756, 0.4661], ["O", 0.0387, 0.9047, 0.0356], ["O", 0.9335, 0.3919, 0.8624], ["O", 0.647, 0.2977, 0.5245], ["O", 0.2946, 0.9959, 0.6815], ["Dy", 0.4615, 0.7644, 0.2079], ["Dy", 0.7144, 0.7115, 0.6972], ["O", 0.9895, 0.0698, 0.7178], ["Hf", 0.6627, 0.8254, 0.4529], ["O", 0.9685, 0.4987, 0.0652], ["O", 0.3689, 0.6073, 0.3157], ["Dy", 0.1476, 0.213, 0.318], ["Dy", 0.4615, 0.3653, 0.4809], ["O", 0.1828, 0.3893, 0.9634], ["Dy", 0.9567, 0.7254, 0.443], ["Dy", 0.5694, 0.3105, 0.9413], ["Dy", 0.9736, 0.4672, 0.2645], ["Hf", 0.0289, 0.3365, 0.0084], ["O", 0.8324, 0.7232, 0.9679], ["Dy", 0.8856, 0.2275, 0.7761], ["O", 0.5581, 0.4226, 0.3091], ["O", 0.4616, 0.3329, 0.6717], ["Dy", 0.8104, 0.5227, 0.9527], ["Dy", 0.4256, 0.6558, 0.5039], ["Dy", 0.9448, 0.7476, 0.1305], ["Dy", 0.4215, 0.0819, 0.0426], ["O", 0.2489, 0.0141, 0.978], ["O", 0.7706, 0.6875, 0.5095], ["O", 0.9491, 0.105, 0.4492], ["O", 0.337, 0.837, 0.3706], ["O", 0.0567, 0.3106, 0.1757], ["O", 0.036, 0.8698, 0.5556], ["O", 0.3642, 0.5511, 0.0766], ["O", 0.3383, 0.4957, 0.5637], ["O", 0.2973, 0.1107, 0.1997], ["O", 0.5488, 0.0328, 0.6612], ["O", 0.8743, 0.6408, 0.2762], ["O", 0.2112, 0.037, 0.3955], ["O", 0.7223, 0.1623, 0.3629], ["O", 0.9791, 0.6852, 0.7334], ["Dy", 0.8436, 0.0324, 0.2989], ["O", 0.7726, 0.109, 0.6145], ["O", 0.8513, 0.3476, 0.6379], ["Hf", 0.199, 0.5523, 0.023], ["Hf", 0.9165, 0.0481, 0.0507], ["O", 0.9725, 0.5411, 0.488], ["O", 0.8248, 0.9012, 0.1492], ["O", 0.3213, 0.7577, 0.6331], ["O", 0.4893, 0.9491, 0.1762], ["O", 0.5622, 0.7861, 0.589], ["O", 0.5707, 0.7072, 0.0706], ["O", 0.227, 0.2342, 0.7343], ["O", 0.7983, 0.145, 0.1311], ["O", 0.7653, 0.5425, 0.7619], ["O", 0.4335, 0.19, 0.8814], ["Dy", 0.4012, 0.1569, 0.6935], ["Dy", 0.6861, 0.0386, 0.7906], ["O", 0.8058, 0.3959, 0.3201], ["O", 0.2912, 0.351, 0.3571], ["O", 0.0673, 0.8069, 0.2829], ["O", 0.0136, 0.0714, 0.2075], ["Dy", 0.9454, 0.5083, 0.6787], ["O", 0.9999, 0.1694, 0.9441], ["Dy", 0.3982, 0.4216, 0.2141], ["Dy", 0.2183, 0.8978, 0.5282], ["Dy", 0.1777, 0.6818, 0.7446], ["Dy", 0.4485, 0.8679, 0.7368], ["O", 0.807, 0.8835, 0.6992], ["O", 0.1655, 0.6713, 0.4567], ["O", 0.4513, 0.1656, 0.4802], ["O", 0.8246, 0.8992, 0.4377], ["Dy", 0.2983, 0.4097, 0.7531], ["O", 0.7006, 0.2339, 0.8191], ["O", 0.0431, 0.3381, 0.4124], ["Dy", 0.9429, 0.8349, 0.8411], ["Dy", 0.6463, 0.4059, 0.6842], ["O", 0.1467, 0.5688, 0.2028]]}, "structure_after_r2scan": {"lattice_angstrom": [[11.225, 0.16, 0.049], [0.16, 11.665, 0.045], [0.049, 0.045, 11.351]], "sites_fractional": [["Dy", 0.4115, 0.0206, 0.334], ["O", 0.501, 0.461, 0.8447], ["O", 0.1333, 0.4894, 0.6743], ["Dy", 0.1574, 0.071, 0.8144], ["Hf", 0.9132, 0.9892, 0.5805], ["O", 0.7091, 0.4055, 0.0425], ["O", 0.3669, 0.7939, 0.9007], ["Hf", 0.2123, 0.8343, 0.9686], ["O", 0.5941, 0.7494, 0.8312], ["O", 0.6008, 0.9802, 0.4048], ["O", 0.2595, 0.5893, 0.8579], ["Hf", 0.6205, 0.1258, 0.5074], ["O", 0.2658, 0.7989, 0.1482], ["O", 0.134, 0.8516, 0.8095], ["Dy", 0.6822, 0.297, 0.2051], ["Dy", 0.1618, 0.9684, 0.2005], ["Hf", 0.2172, 0.7039, 0.3007], ["O", 0.5924, 0.7155, 0.3486], ["Dy", 0.6679, 0.849, 0.0115], ["Dy", 0.7037, 0.5516, 0.3793], ["O", 0.4989, 0.2735, 0.1203], ["Dy", 0.4683, 0.6308, 0.9238], ["Dy", 0.168, 0.4757, 0.4808], ["O", 0.5547, 0.9705, 0.909], ["O", 0.5852, 0.528, 0.5398], ["O", 0.8165, 0.9793, 0.9184], ["O", 0.0934, 0.7013, 0.9994], ["Dy", 0.857, 0.2715, 0.4639], ["O", 0.0363, 0.913, 0.0315], ["O", 0.941, 0.3902, 0.8603], ["O", 0.644, 0.2965, 0.5246], ["O", 0.2916, 0.9988, 0.6857], ["Dy", 0.4634, 0.7541, 0.2042], ["Dy", 0.7286, 0.7111, 0.7018], ["O", 0.9895, 0.0641, 0.7215], ["Hf", 0.666, 0.8248, 0.454], ["O", 0.9911, 0.495, 0.0583], ["O", 0.372, 0.608, 0.3193], ["Dy", 0.1539, 0.2117, 0.3198], ["Dy", 0.4604, 0.3695, 0.4773], ["O", 0.2013, 0.3902, 0.9622], ["Dy", 0.9596, 0.7263, 0.4451], ["Dy", 0.5641, 0.3128, 0.9418], ["Dy", 0.9793, 0.4653, 0.2659], ["Hf", 0.0454, 0.3315, 0.002], ["O", 0.8321, 0.7255, 0.9674], ["Dy", 0.8879, 0.2286, 0.7753], ["O", 0.5579, 0.4297, 0.3064], ["O", 0.4539, 0.3297, 0.667], ["Dy", 0.819, 0.5265, 0.9545], ["Dy", 0.4305, 0.6605, 0.5052], ["Dy", 0.9423, 0.7552, 0.1338], ["Dy", 0.4225, 0.0731, 0.0365], ["O", 0.2484, 0.0032, 0.983], ["O", 0.7739, 0.6861, 0.5101], ["O", 0.9498, 0.1001, 0.448], ["O", 0.347, 0.8335, 0.3793], ["O", 0.0666, 0.3074, 0.1727], ["O", 0.0416, 0.8635, 0.5664], ["O", 0.3557, 0.5629, 0.0768], ["O", 0.3397, 0.5048, 0.5673], ["O", 0.3028, 0.1059, 0.1961], ["O", 0.5475, 0.0344, 0.6558], ["O", 0.8738, 0.6383, 0.2734], ["O", 0.2137, 0.0332, 0.3908], ["O", 0.7211, 0.1703, 0.3587], ["O", 0.9591, 0.6827, 0.7285], ["Dy", 0.8349, 0.0309, 0.2993], ["O", 0.7737, 0.112, 0.6127], ["O", 0.8462, 0.3479, 0.6362], ["Hf", 0.1853, 0.5555, 0.0248], ["Hf", 0.9099, 0.0508, 0.0484], ["O", 0.9744, 0.5394, 0.4808], ["O", 0.8181, 0.9056, 0.149], ["O", 0.3282, 0.7642, 0.6374], ["O", 0.4992, 0.9358, 0.1655], ["O", 0.5681, 0.7893, 0.5928], ["O", 0.5789, 0.6937, 0.0693], ["O", 0.22, 0.2351, 0.7496], ["O", 0.7849, 0.1477, 0.1248], ["O", 0.7573, 0.5362, 0.7696], ["O", 0.4416, 0.1828, 0.8789], ["Dy", 0.3948, 0.1589, 0.6914], ["Dy", 0.6849, 0.0454, 0.7888], ["O", 0.808, 0.3958, 0.3174], ["O", 0.2916, 0.3537, 0.3573], ["O", 0.0644, 0.8107, 0.2873], ["O", 0.0057, 0.0734, 0.2061], ["Dy", 0.9412, 0.5025, 0.6743], ["O", 0.0033, 0.1688, 0.9441], ["Dy", 0.3948, 0.4282, 0.2105], ["Dy", 0.224, 0.9032, 0.5321], ["Dy", 0.1681, 0.681, 0.7091], ["Dy", 0.4568, 0.8708, 0.7447], ["O", 0.8044, 0.8889, 0.7002], ["O", 0.1681, 0.675, 0.47], ["O", 0.4468, 0.1658, 0.4719], ["O", 0.8324, 0.8944, 0.4392], ["Dy", 0.2981, 0.4139, 0.765], ["O", 0.7009, 0.2356, 0.8202], ["O", 0.0443, 0.335, 0.4143], ["Dy", 0.9417, 0.8368, 0.8442], ["Dy", 0.6399, 0.4055, 0.6836], ["O", 0.1502, 0.5662, 0.2213]]}, "run_times": ["r²SCAN and HSE06 on the channel's crystal in our DFT code (8 atoms): 8 s on 16 vCPUs (Intel Xeon).", "melt, quench and vibrations of the glass with PET-MAD, 6 runs (104 atoms): 1,430 to 1,929 s each on 4 vCPUs (AMD EPYC).", "r²SCAN relaxation of the glass in our DFT code, 6 runs (104 atoms): 166 to 786 s each on 16 vCPUs (AMD EPYC, Intel Xeon).", "levels of the glass in our DFT code, once with HSE06 and twice with dielectric-dependent PBE0, 6 runs (104 atoms): 301 to 602 s each on 16 vCPUs (AMD EPYC, Intel Xeon).", "melt and quench of the insulator on the channel with PET-MAD, 10 runs (271 atoms): 616 to 1,399 s each on 16 vCPUs (AMD EPYC, Intel Xeon).", "r²SCAN relaxation of the stack in our DFT code, 10 runs (367 atoms): 161 to 451 s each on 16 vCPUs (AMD EPYC)."]}